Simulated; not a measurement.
{"formula": "Mn2Ni3Pt3", "space_group": "Pmmm", "property": "magnetocrystalline anisotropy and orbital moments", "method": {"name": "r²SCAN with spin–orbit coupling, in the projected form, by second variation, summed by tetrahedra", "program": "dft", "known_error": "On 20 ferromagnetic metals in our tests, given their measured structures and orders, it had the measured easy direction for 16 and the anisotropy constant within a factor of two for 10, but another order can reverse its sign. r²SCAN has no unique form for spins that can tilt. On 60 random magnets with small cells, in the DFT code but with smearing, older PAW data and coarser k-meshes, the spin–orbit part in its multicollinear form, which we trust less, differed from the projected form's by a median of 21%, and had the other sign for 6. In the projected form, second variation came within 10% of self-consistent runs for 56 of the 58 of those that had both."}, "notes": ["The anisotropy field is 2K/M, the magnetic hardness is √(K/μ₀M²), and the bound on the energy product is for a coercivity as large as that field.", "With so heavy an element, second variation can be a third off a self-consistent result.", "The anisotropy is for 0 K, and includes the dipolar energy. We haven't tested the orbital moments against measurements.", "An element's sites are numbered as they come in the structure.", "The remaining notes are on the crystal's structure and ground state.", "r²SCAN can give a metal moments that are too large, or that the real one lacks, and can choose the wrong order."], "values": {"anisotropy_constant_MJ_per_m3": 3.5, "anisotropy_energy_meV_per_magnetic_atom": 0.46, "easy_axis": "a", "hard_axis": "c", "direction_is_clear_of_the_k_point_error": true, "anisotropy_field_T": 7.4, "magnetic_hardness_parameter": 1.76, "bound_on_the_energy_product_kJ_per_m3": 281, "spin_magnetisation_T": 1.19, "orbital_moments_μB": {"spins along a": {"Mn": 0.018, "Ni1": 0.018, "Ni2": 0.04, "Ni3": 0.023, "Pt1": 0.035, "Pt2": 0.059}, "spins along b": {"Mn": 0.016, "Ni1": 0.039, "Ni2": 0.007, "Ni3": 0.009, "Pt1": 0.04, "Pt2": 0.066}}}, "structure": {"cell": {"a": 3.694, "b": 3.794, "c": 7.537}, "sites": [["Mn", "2q", 0, 0, 0.2406], ["Ni", "1b", 0.5, 0, 0], ["Ni", "1e", 0, 0.5, 0], ["Ni", "1g", 0, 0.5, 0.5], ["Pt", "1d", 0.5, 0, 0.5], ["Pt", "2t", 0.5, 0.5, 0.24]], "relaxed_in": "r²SCAN", "starting_structure": "a calculated one from the Alexandria database"}, "ground_state": {"method": "r²SCAN", "program": "dft", "energy_above_hull_meV_per_atom": 20, "magnetic_order": "ferromagnetic"}, "notes_on_the_results": {"notes": ["Spin–orbit coupling is added to the collinear state by second variation. In r²SCAN the spin moments within atomic spheres are Mn 3.82, Ni1 0.86, Ni2 0.85, Ni3 0.79, Pt1 0.29, Pt2 0.31 μB. The magnetic atoms are taken to be those of Mn, Ni1, Ni2 and Ni3.", "The easiest direction is a. Spins along b cost 0.46 meV per magnetic atom more, and along c, the hardest, 0.96. The barrier between the first two is K = 3.50 MJ/m³, to within about 0.10 from the k-points and how they are summed.", "In meV per magnetic atom, the energy along b less that along a is made of +0.45 from spin–orbit coupling in second variation with smearing, +0.01 from removing the smearing and +0.00 from the dipolar fields between the atoms (without a sample's shape). Half the change in each element's spin–orbit energy is Mn −0.08, Ni +0.08, Pt +0.39. That splits what two elements cause together equally between them, and would add up to the first part if second order were exact.", "Orbital moments are means over a site's atoms, projected on orthogonalised (Löwdin) atomic orbitals, in second variation, and positive where parallel to the atom's spin.", "The dipolar part is summed over the spin density of the run without spin–orbit coupling. It leaves out each atom's field on itself, taking an atom to be all the points that lie nearest to it.", "In its projected form, r²SCAN sees the spin density only along the direction that is being tested, so a tilt of the spins away from that direction has no exchange field.", "The finest k-mesh has 13,230 points. The directions' energies are summed on it by tetrahedra, which have no smearing but converge more slowly with the k-mesh. The density, the spin and orbital moments and the elements' shares have a Gaussian smearing of 0.1 eV. The PAW data and the cutoff, of 627 eV, are the defaults of the DFT code."]}, "run_times": {"this_property": ["r²SCAN single point (8 atoms, 490 k-points, spin-polarised): 30 s on 4 vCPUs (Intel Xeon).", "NumPy and SciPy, dipolar sum over the spin density: 4 s on 4 vCPUs (Intel Xeon).", "r²SCAN single point with force-theorem magnetic anisotropy, continued from the converged state, 2 runs (8 atoms, 490 k-points, spin-polarised): 5.2 min (3,920-point k-mesh for the non-self-consistent bands) and 14 min (13,230-point k-mesh for the non-self-consistent bands) on 4 vCPUs (Intel Xeon).", "Together these used 77 vCPU-minutes."]}}